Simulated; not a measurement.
{"formula": "SrScPO", "space_group": "Pmc2_1", "property": "electric field gradients and quadrupole couplings", "method": {"name": "r²SCAN", "program": "dft", "known_error": "In our tests on 74 crystals, 83 quadrupole couplings of various elements lay typically 10% from the measured ones, and within 25% four times in five, though small ones can be far off."}, "notes": ["The gradients are for atoms at rest. Vzz is the tensor's principal value of largest size. A coupling is the size of eQVzz/h, for the isotope's tabulated quadrupole moment Q (Stone, IAEA, INDC(NDS)-0833, 2021).", "The remaining notes are on the crystal's structure and ground state.", "The gap in r²SCAN is typically 20 to 30% too narrow, by our tests."], "caution": "Some of these results are doubtful; see the notes after them.", "structure": {"cell": {"a": 4.506, "b": 6.892, "c": 6.12}, "sites": [["Sr", "2a", 0, 0.2145, 0], ["Sc", "2b", 0.5, 0.3797, 0.4102], ["P", "2a", 0, 0.231, 0.5066], ["O", "2b", 0.5, 0.3726, 0.0792]], "relaxed_in": "r²SCAN", "starting_structure": "a calculated one from the Open Quantum Materials Database"}, "values": {"sites": {"Sr": {"Vzz_1e21_V_per_m2": -3.85, "asymmetry": 0.54, "isotope": "87Sr", "quadrupole_coupling_size_MHz": 28.4, "highest_NQR_line_MHz": 4.62}, "Sc": {"Vzz_1e21_V_per_m2": -4.68, "asymmetry": 0.98, "isotope": "45Sc", "quadrupole_coupling_size_MHz": 24.9, "highest_NQR_line_MHz": 4.78}, "P": {"Vzz_1e21_V_per_m2": 1.17, "asymmetry": 0.33}, "O": {"Vzz_1e21_V_per_m2": 0.82, "asymmetry": 0.61, "isotope": "17O", "quadrupole_coupling_size_MHz": 0.51, "highest_NQR_line_MHz": 0.144}}}, "ground_state": {"method": "r²SCAN", "program": "dft", "energy_above_hull_meV_per_atom": 105, "magnetic_order": "none"}, "notes_on_the_results": {"notes": ["Where the asymmetry is near 1, Vzz's sign and axis say little."]}, "run_times": {"this_property": ["r²SCAN single point with electric field gradients (8 atoms, 192 k-points): 14 s on 4 vCPUs (AMD EPYC)."]}}